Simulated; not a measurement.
{"formula": "Li2CN2", "space_group": "I4/mmm", "property": "point defect", "of": {"defect": "Li vacancy"}, "method": {"name": "HSE06 supercell at one k-point, with the atoms held where r²SCAN left them after a search in PBEsol, and corrected for its size", "program": "VASP 6.6.1, with our DFT code for the band gap and the permittivities, and pydefect 0.10.1 for the correction", "known_error": "This sort of defect wasn't checked systematically, but donors' levels deeper than 0.1 eV were 0.3 eV from measured ones on average, and anion vacancies' 0.5 eV; it binds localised holes less deeply than our study in r²SCAN, by up to 2 eV in the widest gaps."}, "notes": ["Charges from +3 to −1 were calculated, in a supercell of 80 atoms whose images lie 10.3 Å apart. There, at one mean-value k-point, away from Γ, VASP relaxed 13 defect structures with PBEsol, and then, with r²SCAN, the best at each charge that the defect held. A relaxation stops, often at its first step in the second functional, once it is predicted to gain under 4 meV more in the first or 8 meV in the second, and that gain is counted. One that runs out of steps may have up to 50 meV left. The size correction (after Kumagai and Oba) uses a static permittivity of 4.0 to 7.0 by axis.", "The remaining notes are on the crystal's structure and ground state.", "The gap in r²SCAN is typically 20 to 30% too narrow, by our tests."], "caution": "Some of these results are doubtful; see the notes after them.", "structure": {"cell": {"a": 3.656, "c": 8.705}, "sites": [["Li", "4d", 0, 0.5, 0.25], ["C", "2a", 0, 0, 0], ["N", "4e", 0, 0, 0.141]], "relaxed_in": "r²SCAN", "starting_structure": "a measured one from the Crystallography Open Database"}, "values": {"host_band_gap_eV": 4.89, "stable_charges": [0, -1], "further_charges_may_be_stable": true, "transition_levels": [{"charges": "0/-1", "above_valence_band_eV": null, "below_conduction_band_eV": null}]}, "ground_state": {"method": "r²SCAN", "program": "our DFT code", "energy_above_hull_meV_per_atom": 0, "magnetic_order": "none"}, "notes_on_the_results": {"notes": ["VASP then ran HSE06 on two of the defect's structures and on the perfect cell, with the atoms held. Those are the states that were stable in r²SCAN or might become so, and the hybrid hasn't tested any other charge. The valence-band top is the perfect cell's highest level, moved by r²SCAN's step from its k-point to the true top, and the gap of 4.9 eV is HSE06's by our DFT code.", "As the Fermi level rises through the gap, the defect's charge goes from 0 to −1. (0/−1) isn't settled: at a charge of 0, the study in r²SCAN, with self-interaction taken out, traps its hole, and the hybrid binds it less than that study does, and by under 0.6 eV if at all, on a structure from that study. It isn't known whether the defect can turn positive.", "Counting from the valence-band top, the study from r²SCAN's energies, in the same gap, has (0/−1) at 1.42 eV. That study's energy at a charge of 0 isn't plain r²SCAN's, whose self-interaction tends to spread a carrier. The trapped hole's energy is taken from its orbital, as calculated in the same structure without that carrier.", "At a charge of −1, its 4 nearest N (at first 2.06 Å away) move about 0.2 Å outwards.", "With self-interaction taken out, the study in r²SCAN traps a hole 1.42 eV from the valence-band top, at a charge of 0. Methods can differ by half an eV or more on such a carrier, even on one structure.", "These further numbers aren't settled. A state at a charge of 0 isn't counted, since a carrier is bound less than in r²SCAN with its self-interaction taken out. If it is counted, then by HSE06's own states, at 0 and −1, (0/−1) lies 0.45 eV above the valence-band top.", "No starting structure put a second hole into the first one's distortion, so a state with two may lie lower than any here, which would deepen its level or add one.", "HSE06 often makes so wide a gap too narrow, by a few tenths of an eV or, in the widest, by over 2 eV, so levels may lie further from one edge or both than is given, and one just inside the true gap may be missed.", "The remaining notes are on the crystal's structure and ground state.", "Learned potentials relaxed some other structures of this formula and put them higher, and DFT didn't calculate them, so one may still be lower."]}, "run_times": {"this_property": ["Our DFT code, r²SCAN single point (5 atoms, 147 k-points): 4 s on 4 vCPUs (AMD EPYC).", "Our DFT code, HSE06 single point with band energies (5 atoms, 75 k-points, bands at 1 k-point): 4 s on 16 vCPUs (AMD EPYC).", "Our DFT code, r²SCAN single point with band energies (5 atoms, 432 k-points, bands at 4 k-points): 5 s on 4 vCPUs (AMD EPYC).", "Our DFT code, r²SCAN DFPT Γ-point phonons, permittivity and Born charges with their ground state (5 atoms, 147 k-points, further k-points of its own for the field's response): 12 s on 4 vCPUs (AMD EPYC).", "pydefect, finite-size charge corrections, 16 runs: 2 to 3 s each on 4 vCPUs, summing to 40 s.", "Its runs, timed or not, include those on the perfect crystal, and the semilocal search for the defect's structures."]}}